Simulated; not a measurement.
{"series": "Guests making the same hops into vacancies of amorphous W₅₀Si₂₀N₃₀: hop 3, between sites of W", "what_changes": "the guest", "about": "These values are gathered from the members' own records, and the series may have further members that aren't given here. A pair of members is compared in the methods that have both. The methods disagree on it if two put it in opposite orders, each by more than any stated margin, and it's otherwise too close to tell if one is within that margin. Signs are counted likewise. A percentage is null where the mean size is within the margin. Agreement between methods doesn't show that they're right.", "quantities": [{"quantity": "the energy of putting the guest on that site, against both elements, in eV", "methods_and_checks": ["Plane-wave PAW DFT, on paths that a learned potential proposed, in cells of 100 to 120 atoms that learned potentials quenched. The other methods are single points on them, and PBEsol's and RPBE's are scaled to their own volumes. This sort of host hasn't been checked. In metallic glasses, changes between guests in the main method's mean activation over the host's own atom missed those in measured activation energies of diffusion by 105% of their size. Sites differ, and one guest's barriers in one host scatter by a median 60% of their mean."], "members": [{"member": "Li", "r²SCAN": -0.7, "PBEsol": -0.36, "RPBE": -0.74}, {"member": "Be", "r²SCAN": -0.78, "PBEsol": -0.39, "RPBE": -0.79}, {"member": "B", "r²SCAN": 0.05, "PBEsol": 0.23, "RPBE": -0.03}, {"member": "Na", "r²SCAN": 0.72, "PBEsol": 1.25}, {"member": "Mg", "r²SCAN": -0.99, "PBEsol": -0.61, "RPBE": -0.82}, {"member": "Al", "r²SCAN": -1.48, "PBEsol": -1.07, "RPBE": -1.22}, {"member": "Si", "r²SCAN": -0.48, "PBEsol": -0.28, "RPBE": -0.23}, {"member": "P", "r²SCAN": 1.68, "PBEsol": 1.84, "RPBE": 1.78}, {"member": "K", "r²SCAN": 3.01, "PBEsol": 3.33, "RPBE": 3.16}, {"member": "Ti", "r²SCAN": -2.9, "PBEsol": -2.6, "RPBE": -2.61}, {"member": "V", "r²SCAN": -1.68, "PBEsol": -1.46, "RPBE": -1.5}, {"member": "Cr"}, {"member": "Mn"}, {"member": "Fe"}, {"member": "Co"}, {"member": "Ni"}, {"member": "Cu", "r²SCAN": 1.01, "PBEsol": 1.19, "RPBE": 0.96}, {"member": "Zn", "r²SCAN": 0.78, "PBEsol": 1.03, "RPBE": 0.86}, {"member": "Ga", "r²SCAN": 0.77, "PBEsol": 0.94, "RPBE": 0.93}, {"member": "Ge", "note": "With no vacancy beside it, the guest slid 1.3 Å off the site.", "r²SCAN": 1.58, "PBEsol": 1.58, "RPBE": 1.46}, {"member": "Y", "r²SCAN": -1.84, "PBEsol": -1.6, "RPBE": -1.7}, {"member": "Zr", "r²SCAN": -2.6, "PBEsol": -2.34, "RPBE": -2.4}, {"member": "Nb", "r²SCAN": -1.67, "PBEsol": -1.44, "RPBE": -1.52}, {"member": "Mo", "r²SCAN": -0.26, "PBEsol": -0.21, "RPBE": -0.24}, {"member": "Ru", "r²SCAN": 1.06, "PBEsol": 1.13, "RPBE": 1.01}, {"member": "Rh", "r²SCAN": 0.72, "PBEsol": 0.89, "RPBE": 0.63}, {"member": "Pd", "r²SCAN": 0.97, "PBEsol": 1.07, "RPBE": 0.85}, {"member": "Ag", "r²SCAN": 2.2, "PBEsol": 2.3, "RPBE": 2.06}, {"member": "In", "r²SCAN": 1.82, "PBEsol": 2.1, "RPBE": 2.0}, {"member": "Sn", "note": "With no vacancy beside it, the guest slid 1.1 Å off the site.", "r²SCAN": 2.19, "PBEsol": 2.32, "RPBE": 2.19}, {"member": "Sb", "r²SCAN": 3.0, "PBEsol": 2.93, "RPBE": 2.8}, {"member": "La", "r²SCAN": -0.23, "RPBE": -0.31}, {"member": "Hf", "r²SCAN": -2.67, "PBEsol": -2.38, "RPBE": -2.38}, {"member": "Ta", "r²SCAN": -1.73, "PBEsol": -1.5, "RPBE": -1.55}, {"member": "Re", "r²SCAN": 0.85, "PBEsol": 0.83, "RPBE": 0.83}, {"member": "Ir", "r²SCAN": 1.3, "PBEsol": 1.41, "RPBE": 1.17}, {"member": "Pt", "r²SCAN": 1.1, "PBEsol": 1.22, "RPBE": 0.97}, {"member": "Au", "r²SCAN": 2.3, "PBEsol": 2.33, "RPBE": 2.11}, {"member": "Bi", "r²SCAN": 3.77, "PBEsol": 3.67, "RPBE": 3.5}]}, {"quantity": "the guest's binding to the vacancy, positive where they attract, in eV", "methods_and_checks": ["Plane-wave PAW DFT, on paths that a learned potential proposed, in cells of 100 to 120 atoms that learned potentials quenched. The other methods are single points on them, and PBEsol's and RPBE's are scaled to their own volumes. This sort of host hasn't been checked. In metallic glasses, changes between guests in the main method's mean activation over the host's own atom missed those in measured activation energies of diffusion by 105% of their size. Sites differ, and one guest's barriers in one host scatter by a median 60% of their mean."], "members": [{"member": "Li", "note": "Beside the vacancy the guest led to an arrangement that is lower for the host's own atom too, and that gain would count as binding."}, {"member": "Be", "note": "Beside the vacancy the guest led to an arrangement that is lower for the host's own atom too, and that gain would count as binding."}, {"member": "B", "r²SCAN": 0.4, "PBEsol": 0.56, "RPBE": 0.44}, {"member": "Na", "r²SCAN": 0.67, "PBEsol": 0.62, "RPBE": 0.69}, {"member": "Mg", "note": "Beside the vacancy the guest led to an arrangement that is lower for the host's own atom too, and that gain would count as binding."}, {"member": "Al", "note": "Beside the vacancy the guest led to an arrangement that is lower for the host's own atom too, and that gain would count as binding."}, {"member": "Si", "note": "The guest's places with and without the vacancy are 1.0 Å apart, so the difference between two sites might count as binding."}, {"member": "P", "note": "Its record lists a doubt.", "r²SCAN": 0.83, "PBEsol": 0.9, "RPBE": 0.82}, {"member": "K", "note": "The guest's places with and without the vacancy are 1.0 Å apart, so the difference between two sites might count as binding."}, {"member": "Ti", "note": "Beside the vacancy the guest led to an arrangement that is lower for the host's own atom too, and that gain would count as binding."}, {"member": "V", "note": "Beside the vacancy the guest led to an arrangement that is lower for the host's own atom too, and that gain would count as binding."}, {"member": "Cr"}, {"member": "Mn"}, {"member": "Fe"}, {"member": "Co"}, {"member": "Ni"}, {"member": "Cu", "note": "The pair falls from its start with hardly any barrier, so that is no resting place."}, {"member": "Zn", "note": "The pair falls from its start with hardly any barrier, so that is no resting place."}, {"member": "Ga", "note": "The pair falls from its start with hardly any barrier, so that is no resting place."}, {"member": "Ge", "note": "The guest's places with and without the vacancy are 1.1 Å apart, so the difference between two sites might count as binding."}, {"member": "Y", "note": "Its record lists a doubt.", "r²SCAN": 0.85, "PBEsol": 0.77, "RPBE": 0.74}, {"member": "Zr", "note": "Beside the vacancy the guest led to an arrangement that is lower for the host's own atom too, and that gain would count as binding."}, {"member": "Nb", "note": "The guest's places with and without the vacancy are 1.9 Å apart, so the difference between two sites would count as binding."}, {"member": "Mo", "r²SCAN": -0.01, "PBEsol": -0.12, "RPBE": -0.02}, {"member": "Ru", "note": "The pair falls from its start with hardly any barrier, so that is no resting place."}, {"member": "Rh", "note": "Beside the vacancy the guest led to an arrangement that is lower for the host's own atom too, and that gain would count as binding."}, {"member": "Pd", "note": "The guest's places with and without the vacancy are 1.5 Å apart, so the difference between two sites might count as binding."}, {"member": "Ag", "note": "The guest's places with and without the vacancy are 2.1 Å apart, so the difference between two sites would count as binding."}, {"member": "In", "note": "The guest's places with and without the vacancy are 2.5 Å apart, so the difference between two sites would count as binding."}, {"member": "Sn", "note": "The guest's places with and without the vacancy are 2.1 Å apart, so the difference between two sites would count as binding."}, {"member": "Sb", "note": "The guest's places with and without the vacancy are 1.6 Å apart, so the difference between two sites might count as binding."}, {"member": "La", "note": "Its record lists a doubt.", "r²SCAN": 2.1, "PBEsol": 2.09, "RPBE": 1.86}, {"member": "Hf", "note": "Beside the vacancy the guest led to an arrangement that is lower for the host's own atom too, and that gain would count as binding."}, {"member": "Ta", "PBEsol": -0.16, "RPBE": -0.11}, {"member": "Re", "r²SCAN": -0.03, "PBEsol": -0.05, "RPBE": 0.02}, {"member": "Ir", "note": "The pair falls from its start with hardly any barrier, so that is no resting place."}, {"member": "Pt", "note": "Beside the vacancy the guest led to an arrangement that is lower for the host's own atom too, and that gain would count as binding."}, {"member": "Au", "note": "The guest's places with and without the vacancy are 2.2 Å apart, so the difference between two sites would count as binding."}, {"member": "Bi", "note": "The guest's places with and without the vacancy are 2.3 Å apart, so the difference between two sites would count as binding."}]}, {"quantity": "the hop's barrier, in eV", "methods_and_checks": ["Plane-wave PAW DFT, on paths that a learned potential proposed, in cells of 100 to 120 atoms that learned potentials quenched. The other methods are single points on them, and PBEsol's and RPBE's are scaled to their own volumes. This sort of host hasn't been checked. In metallic glasses, changes between guests in the main method's mean activation over the host's own atom missed those in measured activation energies of diffusion by 105% of their size. Sites differ, and one guest's barriers in one host scatter by a median 60% of their mean."], "members": [{"member": "Li", "note": "Its record lists a doubt.", "r²SCAN": 0.56, "PBEsol": 0.45, "RPBE": 0.35}, {"member": "Be", "note": "Its record lists a doubt.", "r²SCAN": 0.87, "RPBE": 0.62}, {"member": "B", "r²SCAN": 1.18, "PBEsol": 1.37, "RPBE": 1.21}, {"member": "Na", "note": "From both sites the guest relaxed to within 1 Å of one place, so it makes no hop between them."}, {"member": "Mg", "note": "Its record lists a doubt.", "r²SCAN": 0.56, "PBEsol": 0.53, "RPBE": 0.34}, {"member": "Al", "note": "Its record lists a doubt.", "r²SCAN": 0.72, "PBEsol": 0.69, "RPBE": 0.46}, {"member": "Si", "note": "Its record lists a doubt.", "r²SCAN": 0.51, "PBEsol": 0.35, "RPBE": 0.32}, {"member": "P", "note": "Its record lists a doubt.", "r²SCAN": 0.27, "PBEsol": 0.28, "RPBE": 0.2}, {"member": "K", "note": "From both sites the guest relaxed to within 1 Å of one place, so it makes no hop between them."}, {"member": "Ti", "note": "Its record lists a doubt.", "r²SCAN": 1.23, "PBEsol": 1.38, "RPBE": 0.89}, {"member": "V", "note": "Its record lists a doubt.", "r²SCAN": 1.19, "PBEsol": 1.41, "RPBE": 0.88}, {"member": "Cr"}, {"member": "Mn"}, {"member": "Fe"}, {"member": "Co"}, {"member": "Ni"}, {"member": "Cu", "note": "The guest hardly rests at its start, as its path rises by under 0.05 eV, on the band or in the single points."}, {"member": "Zn", "note": "The guest hardly rests at its start, as its path rises by under 0.05 eV, on the band or in the single points."}, {"member": "Ga", "note": "The guest hardly rests at its start, as its path rises by under 0.05 eV, on the band or in the single points."}, {"member": "Ge", "note": "The guest hardly rests at its start, as its path rises by under 0.05 eV, on the band or in the single points."}, {"member": "Y", "note": "Its record lists a doubt.", "r²SCAN": 0.49, "PBEsol": 0.49, "RPBE": 0.42}, {"member": "Zr", "note": "Its record lists a doubt.", "r²SCAN": 0.61, "PBEsol": 0.65, "RPBE": 0.48}, {"member": "Nb", "note": "Its record lists a doubt.", "r²SCAN": 0.59, "PBEsol": 0.53, "RPBE": 0.45}, {"member": "Mo", "r²SCAN": 0.45, "PBEsol": 0.44, "RPBE": 0.41}, {"member": "Ru", "note": "The guest hardly rests at its start, as its path rises by under 0.05 eV, on the band or in the single points."}, {"member": "Rh", "note": "Its record lists a doubt.", "r²SCAN": 0.19, "PBEsol": 0.09, "RPBE": 0.17}, {"member": "Pd", "note": "The guest hardly rests at its start, as its path rises by under 0.05 eV, on the band or in the single points."}, {"member": "Ag", "note": "Its record lists a doubt.", "r²SCAN": 0.17, "PBEsol": 0.14, "RPBE": 0.13}, {"member": "In", "note": "From both sites the guest relaxed to within 1 Å of one place, so it makes no hop between them."}, {"member": "Sn", "note": "From both sites the guest relaxed to within 1 Å of one place, so it makes no hop between them."}, {"member": "Sb", "note": "The guest hardly rests at its start, as its path rises by under 0.05 eV, on the band or in the single points."}, {"member": "La", "note": "From both sites the guest relaxed to within 1 Å of one place, so it makes no hop between them."}, {"member": "Hf", "note": "Its record lists a doubt.", "r²SCAN": 0.82, "RPBE": 0.61}, {"member": "Ta", "r²SCAN": 0.61, "PBEsol": 0.63, "RPBE": 0.46}, {"member": "W", "r²SCAN": 0.49, "PBEsol": 0.6, "RPBE": 0.44}, {"member": "Re", "r²SCAN": 0.2, "PBEsol": 0.42, "RPBE": 0.27}, {"member": "Ir", "note": "The guest hardly rests at its start, as its path rises by under 0.05 eV, on the band or in the single points."}, {"member": "Pt", "r²SCAN": 0.18, "PBEsol": 0.12, "RPBE": 0.12}, {"member": "Au", "note": "Its record lists a doubt.", "r²SCAN": 0.22, "PBEsol": 0.19, "RPBE": 0.2}, {"member": "Bi", "note": "From both sites the guest relaxed to within 1 Å of one place, so it makes no hop between them."}]}, {"quantity": "the energy of forming the vacancy beside the guest and making the hop, over that for the host's own atom, in eV", "methods_and_checks": ["Plane-wave PAW DFT, on paths that a learned potential proposed, in cells of 100 to 120 atoms that learned potentials quenched. The other methods are single points on them, and PBEsol's and RPBE's are scaled to their own volumes. This sort of host hasn't been checked. In metallic glasses, changes between guests in the main method's mean activation over the host's own atom missed those in measured activation energies of diffusion by 105% of their size. Sites differ, and one guest's barriers in one host scatter by a median 60% of their mean."], "members": [{"member": "Li", "note": "Beside the vacancy the guest led to an arrangement that is lower for the host's own atom too, and that gain would count as binding."}, {"member": "Be", "note": "Beside the vacancy the guest led to an arrangement that is lower for the host's own atom too, and that gain would count as binding."}, {"member": "B", "r²SCAN": 0.29, "PBEsol": 0.21, "RPBE": 0.34}, {"member": "Na", "note": "From both sites the guest relaxed to within 1 Å of one place, so it makes no hop between them."}, {"member": "Mg", "note": "Beside the vacancy the guest led to an arrangement that is lower for the host's own atom too, and that gain would count as binding."}, {"member": "Al", "note": "Beside the vacancy the guest led to an arrangement that is lower for the host's own atom too, and that gain would count as binding."}, {"member": "Si", "note": "The guest's places with and without the vacancy are 1.0 Å apart, so the difference between two sites might count as binding."}, {"member": "P", "note": "Its record lists a doubt.", "r²SCAN": -1.05, "PBEsol": -1.22, "RPBE": -1.06}, {"member": "K", "note": "From both sites the guest relaxed to within 1 Å of one place, so it makes no hop between them."}, {"member": "Ti", "note": "Beside the vacancy the guest led to an arrangement that is lower for the host's own atom too, and that gain would count as binding."}, {"member": "V", "note": "Beside the vacancy the guest led to an arrangement that is lower for the host's own atom too, and that gain would count as binding."}, {"member": "Cr"}, {"member": "Mn"}, {"member": "Fe"}, {"member": "Co"}, {"member": "Ni"}, {"member": "Cu", "note": "The guest hardly rests at its start, as its path rises by under 0.05 eV, on the band or in the single points."}, {"member": "Zn", "note": "The guest hardly rests at its start, as its path rises by under 0.05 eV, on the band or in the single points."}, {"member": "Ga", "note": "The guest hardly rests at its start, as its path rises by under 0.05 eV, on the band or in the single points."}, {"member": "Ge", "note": "The guest hardly rests at its start, as its path rises by under 0.05 eV, on the band or in the single points."}, {"member": "Y", "note": "Its record lists a doubt.", "r²SCAN": -0.85, "PBEsol": -0.88, "RPBE": -0.77}, {"member": "Zr", "note": "Beside the vacancy the guest led to an arrangement that is lower for the host's own atom too, and that gain would count as binding."}, {"member": "Nb", "note": "The guest's places with and without the vacancy are 1.9 Å apart, so the difference between two sites would count as binding."}, {"member": "Mo", "r²SCAN": -0.02, "PBEsol": -0.04, "RPBE": -0.01}, {"member": "Ru", "note": "The guest hardly rests at its start, as its path rises by under 0.05 eV, on the band or in the single points."}, {"member": "Rh", "note": "Beside the vacancy the guest led to an arrangement that is lower for the host's own atom too, and that gain would count as binding."}, {"member": "Pd", "note": "The guest hardly rests at its start, as its path rises by under 0.05 eV, on the band or in the single points."}, {"member": "Ag", "note": "The guest's places with and without the vacancy are 2.1 Å apart, so the difference between two sites would count as binding."}, {"member": "In", "note": "From both sites the guest relaxed to within 1 Å of one place, so it makes no hop between them."}, {"member": "Sn", "note": "From both sites the guest relaxed to within 1 Å of one place, so it makes no hop between them."}, {"member": "Sb", "note": "The guest hardly rests at its start, as its path rises by under 0.05 eV, on the band or in the single points."}, {"member": "La", "note": "From both sites the guest relaxed to within 1 Å of one place, so it makes no hop between them."}, {"member": "Hf", "note": "Beside the vacancy the guest led to an arrangement that is lower for the host's own atom too, and that gain would count as binding."}, {"member": "Ta", "r²SCAN": 0.2, "PBEsol": 0.2, "RPBE": 0.13}, {"member": "Re", "r²SCAN": -0.25, "PBEsol": -0.12, "RPBE": -0.2}, {"member": "Ir", "note": "The guest hardly rests at its start, as its path rises by under 0.05 eV, on the band or in the single points."}, {"member": "Pt", "note": "Beside the vacancy the guest led to an arrangement that is lower for the host's own atom too, and that gain would count as binding."}, {"member": "Au", "note": "The guest's places with and without the vacancy are 2.2 Å apart, so the difference between two sites would count as binding."}, {"member": "Bi", "note": "From both sites the guest relaxed to within 1 Å of one place, so it makes no hop between them."}]}]}